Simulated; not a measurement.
{"formula": "C13H15N3S", "space_group": "Cc", "property": "orbital make-up of the electronic states", "method": {"name": "r²SCAN+rVV10, with Löwdin's projections of the states", "program": "our DFT code", "known_error": "In our tests on 61 crystals, our DFT code and VASP agreed within 0.05 eV on a centre and 1 point on a share nine times in ten, but another choice of orbitals often changes a share by 10 to 60% of itself, and typically moves a centre by 0.1 eV, or by 0.3 for an early metal's d and 0.7 for a metal's p."}, "notes": ["Our DFT code projects the states on free atoms' orbitals, made orthogonal by Löwdin's method, and our own script averages over energy, so counts and shares are approximate.", "A shell's centre is the mean energy of the middle 80% of its filled states, over all its element's atoms, and its marks are the means around their 10% and 90% points. Its count includes its share of the bonds, so a formally empty shell has one too.", "Energies are from the valence-band top, and states are counted down to −12 eV. A shell may have gaps between its marks, so its centre is a mean and needn't be a level. Weight in a distant band can pull a mark far out, and the centre too.", "The shares of the highest filled and the lowest empty state are means over any states that are degenerate with them. Those within 0.3 eV can differ, since a flatter band nearby can outweigh that state.", "The rest of the states lies in shells that aren't named, such as most elements' outer s, or in no orbital, as between the atoms.", "The remaining notes are on the crystal's structure and ground state.", "In a crystal of molecules, the gap in r²SCAN+rVV10 was typically 35 to 45% narrower than by G₀W₀ in our tests."], "caution": "Some of these results are doubtful; see the notes after them.", "structure": {"cell": {"a": 17.258, "b": 5.054, "c": 14.587, "beta": 112.83}, "sites": [["C", "4a", 0, -0.0051, 0], ["C", "4a", 0.0115, 0.1716, 0.1573], ["C", "4a", 0.0328, 0.1831, 0.0746], ["C", "4a", 0.1086, 0.4683, 0.7544], ["C", "4a", 0.1138, 0.3373, 0.8401], ["C", "4a", 0.1661, 0.1309, 0.9012], ["C", "4a", 0.226, 0.0175, 0.3876], ["C", "4a", 0.2453, 0.2759, 0.5448], ["C", "4a", 0.273, 0.2321, 0.459], ["C", "4a", 0.3277, 0.2039, 0.2894], ["C", "4a", 0.4239, 0.2937, 0.089], ["C", "4a", 0.4457, 0.3001, 0.0068], ["C", "4a", 0.4568, 0.4776, 0.1648], ["H", "4a", 0.0159, 0.0033, 0.9352], ["H", "4a", 0.0726, 0.3387, 0.0661], ["H", "4a", 0.1436, 0.4521, 0.7077], ["H", "4a", 0.153, 0.0907, 0.9667], ["H", "4a", 0.1788, 0.3293, 0.518], ["H", "4a", 0.2544, 0.0987, 0.5907], ["H", "4a", 0.2665, 0.4178, 0.4179], ["H", "4a", 0.282, 0.4353, 0.5922], ["H", "4a", 0.3033, 0.4051, 0.2831], ["H", "4a", 0.3406, 0.1893, 0.488], ["H", "4a", 0.3437, 0.1592, 0.2258], ["H", "4a", 0.3847, 0.1843, 0.3564], ["H", "4a", 0.3815, 0.1422, 0.0948], ["H", "4a", 0.4206, 0.1563, 0.9475], ["H", "4a", 0.4419, 0.4722, 0.2302], ["N", "4a", 0.011, 0.3774, 0.3049], ["N", "4a", 0.0446, 0.3573, 0.2355], ["N", "4a", 0.0525, 0.442, 0.8676], ["S", "4a", 0.2494, 0.0396, 0.7826]], "relaxed_in": "r²SCAN+rVV10", "starting_structure": "a measured one from the Crystallography Open Database"}, "values": {"filled_shells": {"C 2p": {"electrons_per_atom": 2.9, "centre_eV": -5.31, "lower_mark_eV": -9.6, "upper_mark_eV": -1.7}, "H 1s": {"electrons_per_atom": 0.7, "centre_eV": -6.01, "lower_mark_eV": -10.4, "upper_mark_eV": -3.5}, "N 2p": {"electrons_per_atom": 3.0, "centre_eV": -4.96, "lower_mark_eV": -10.4, "upper_mark_eV": -1.6}, "S 3p": {"electrons_per_atom": 3.9, "centre_eV": -3.07, "lower_mark_eV": -6.8, "upper_mark_eV": -0.1}}, "shares_within_0.3_eV_of_the_valence_band_top_percent": {"C 2p": 51, "S 3p": 32, "N 2p": 12, "H 1s": 4, "the rest": 1}, "shares_within_0.3_eV_of_the_conduction_band_bottom_percent": {"C 2p": 65, "N 2p": 28, "H 1s": 1, "S 3p": 1, "the rest": 5}, "shares_of_the_highest_filled_state_percent": {"C 2p": 51, "S 3p": 32, "N 2p": 12, "H 1s": 3, "the rest": 1}, "shares_of_the_lowest_empty_state_percent": {"C 2p": 64, "N 2p": 27, "H 1s": 2, "S 3p": 1, "the rest": 6}}, "ground_state": {"method": "r²SCAN+rVV10", "program": "our DFT code", "energy_above_hull_meV_per_atom": 220, "magnetic_order": "none"}, "notes_on_the_results": {"notes": ["What a shell has below the lowest energy that is counted, as in the 2s bands of N, O and F, is left out, so its count can be short. That limit may run through a band here, so the marks and centres of H 1s and N 2p may depend on it."]}, "run_times": {"this_property": ["Our DFT code, r²SCAN+rVV10 single point with density of states (64 atoms, 6×6×6 k-mesh, 12×12×12 k-mesh for the density of states): 12 min on 16 vCPUs (AMD EPYC)."]}}